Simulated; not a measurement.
{"formula": "HfTiZn", "space_group": "P4/nmm", "property": "electric field gradients and quadrupole couplings", "method": {"name": "r²SCAN", "program": "dft", "known_error": "In our tests on 74 crystals, 83 quadrupole couplings of various elements lay typically 10% from the measured ones, and within 25% four times in five, though small ones can be far off."}, "notes": ["The gradients are for atoms at rest. Vzz is the tensor's principal value of largest size. A coupling is the size of eQVzz/h, for the isotope's tabulated quadrupole moment Q (Stone, IAEA, INDC(NDS)-0833, 2021).", "Spin–orbit coupling is left out, which can move the gradients at and beside Hf. In our tests it moved some heavy elements' by next to nothing, and Bi's in Bi₂Se₃ by over half."], "caution": "Some of these results are doubtful; see the notes after them.", "structure": {"origin_choice": 2, "cell": {"a": 3.154, "c": 10.731}, "sites": [["Hf", "2c", 0.25, 0.25, 0.0981], ["Ti", "2c", 0.25, 0.25, 0.42], ["Zn", "2c", 0.25, 0.25, 0.7262]], "relaxed_in": "r²SCAN", "starting_structure": "a calculated one from the Open Quantum Materials Database"}, "values": {"sites": {"Hf": {"Vzz_1e21_V_per_m2": -0.59, "asymmetry": 0.0, "isotope": "177Hf", "quadrupole_coupling_size_MHz": 48.3, "highest_NQR_line_MHz": 10.4}, "Ti": {"Vzz_1e21_V_per_m2": 0.9, "asymmetry": 0.0, "isotope": "49Ti", "quadrupole_coupling_size_MHz": 5.37, "highest_NQR_line_MHz": 1.15}, "Zn": {"Vzz_1e21_V_per_m2": -2.14, "asymmetry": 0.0, "Vzz_axis": "along c", "isotope": "67Zn", "quadrupole_coupling_size_MHz": 6.3, "highest_NQR_line_MHz": 1.89}}}, "ground_state": {"method": "r²SCAN", "program": "dft", "energy_above_hull_meV_per_atom": 9, "magnetic_order": "none"}, "notes_on_the_results": {"notes": ["At Hf and Ti, a coarser mesh of k-points may change the gradient by up to a quarter, or by 0.04 × 10²¹ V/m² where it is small."]}, "run_times": {"this_property": ["r²SCAN single point with electric field gradients (6 atoms, 3,610 k-points): 13 s on 16 vCPUs (AMD EPYC).", "r²SCAN single point with electric field gradients (6 atoms, 1,734 k-points): 22 s on 4 vCPUs (AMD EPYC).", "Together these used 4.9 vCPU-minutes."]}}